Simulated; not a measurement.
{"material": "amorphous Y₀.₆Mg₀.₄O₁.₃ on GaN", "family": "amorphous insulators on GaN and silicon carbide", "design": {"channel": "GaN", "host": "Y", "guest": "Mg", "share": 0.4, "nitrogen": 0}, "what": "one cell of amorphous Y₀.₆Mg₀.₄O₁.₃", "formula": "Mg19Y28O61", "method": "Quenched from the melt with the learned potential PET-MAD, which also gave the vibrations, and relaxed with its cell in r²SCAN (our DFT code). The gap with vibrations is from one snapshot, so its difference from the gap at rest is noisy. A gap is at Γ. It passes over one filled level for every 20 anions, and up to as many empty ones that are spread over fewer than ten atoms. The optical permittivity is from r²SCAN in VASP.", "check_against_measurements": {"summary": "Barriers for holes were compared with 18 photoemission values from three groups, mostly of simple oxides on GaN. A change of insulator within one group's values was 0.63 eV off, against 1.03 eV for predicting no change, but among the metal oxides alone it was hardly better than predicting no change. Barriers for electrons failed the same check (1.6 eV off, no better than no change), and oxynitrides, the interface's own dipole and the other properties are unchecked.", "properties": {"barrier for holes": {"bar": "missed, with an error in a change of 0.63 eV, where 0.5 was allowed and predicting no change gives 1.03", "least_change_taken_as_resolved": "0.65 eV"}}, "failed": {"barrier for electrons": "an error in a change of 1.63 eV, against a bar of 0.50 and 1.60 for predicting no change"}}, "known_limit": "Against 12 measured cases on GaN and SiC, ten of this method's conduction edges were within about 0.8 eV, as often high as low. MgO's was about 3 eV too low, and that of an oxide of Al and Ti 1.5 eV too high. So a change in the barrier for electrons between insulators was no better than predicting none.", "caveats": ["By our own rule, a cell is partly crystallised if its cations' strongest Bragg peak is over half a perfect crystal's. Glassy ones have 0.15 to 0.4 of it, and some lie between.", "The hybrid's gaps of these glasses can miss those of real films by about 2 eV either way. Silica's is 9.9 eV against a measured 8.9 (Afanas'ev and Stesmans, 2000), and MgO's barriers on GaN are 2.3 eV for holes and 0.1 for electrons, against a measured 1.2 and 2.8 (Supardan and colleagues, 2019)."], "quench_ps": 13.8, "partly_crystallised": false, "density_g_cm3": 4.407, "optical_permittivity_zz": 3.525, "gap_ev": {"r2scan": 4.062, "hse06": 5.013, "dielectric_dependent_pbe0": 6.045, "dielectric_dependent_pbe0_with_vibrations": 5.771}, "cations": {"Mg": {"anions_around": 4.789, "median_bond_angstrom": 2.03}, "Y": {"anions_around": 6.214, "median_bond_angstrom": 2.288}}, "largest_force_left_ev_angstrom": 0.022, "structure_from_learned_potential": {"lattice_angstrom": [[11.402, 0.0, 0.0], [0.0, 11.402, 0.0], [0.0, 0.0, 11.402]], "sites_fractional": [["O", 0.6386, 0.598, 0.9481], ["O", 0.0099, 0.2732, 0.3665], ["O", 0.3187, 0.396, 0.0805], ["Y", 0.3826, 0.1492, 0.3362], ["O", 0.3441, 0.2696, 0.6124], ["O", 0.8461, 0.624, 0.7553], ["Y", 0.2061, 0.5639, 0.8175], ["Y", 0.0743, 0.9429, 0.8742], ["Y", 0.2735, 0.8145, 0.6229], ["O", 0.3488, 0.9398, 0.2846], ["Mg", 0.0294, 0.774, 0.3838], ["O", 0.3956, 0.61, 0.133], ["O", 0.5534, 0.0936, 0.4223], ["Y", 0.5677, 0.6746, 0.4781], ["Y", 0.965, 0.3129, 0.7482], ["O", 0.4379, 0.847, 0.7233], ["Mg", 0.0245, 0.099, 0.3715], ["Y", 0.7938, 0.9697, 0.4818], ["O", 0.548, 0.344, 0.9592], ["O", 0.3611, 0.4203, 0.7955], ["Mg", 0.328, 0.7522, 0.0128], ["Mg", 0.9041, 0.5155, 0.474], ["Mg", 0.0222, 0.0665, 0.6586], ["Y", 0.3253, 0.7292, 0.3019], ["O", 0.3667, 0.6579, 0.5172], ["O", 0.5253, 0.4875, 0.4184], ["Mg", 0.2278, 0.3313, 0.724], ["O", 0.9301, 0.1024, 0.5211], ["O", 0.5598, 0.5994, 0.6654], ["O", 0.1112, 0.3871, 0.8492], ["Mg", 0.5301, 0.9252, 0.3118], ["O", 0.7921, 0.2765, 0.142], ["O", 0.3067, 0.1433, 0.1526], ["O", 0.8568, 0.3598, 0.905], ["Y", 0.6868, 0.1636, 0.2644], ["O", 0.8043, 0.0242, 0.0132], ["Mg", 0.194, 0.5961, 0.4791], ["O", 0.6915, 0.0691, 0.6347], ["O", 0.1991, 0.1216, 0.4339], ["Mg", 0.0643, 0.7142, 0.0868], ["O", 0.3448, 0.9642, 0.523], ["O", 0.8281, 0.032, 0.3001], ["O", 0.0332, 0.3268, 0.0909], ["Y", 0.5349, 0.7137, 0.8218], ["Y", 0.721, 0.497, 0.6686], ["Mg", 0.2208, 0.9539, 0.4025], ["Mg", 0.2325, 0.5391, 0.1337], ["O", 0.9251, 0.9091, 0.7406], ["O", 0.7245, 0.2789, 0.4181], ["O", 0.3417, 0.1752, 0.9142], ["Y", 0.7112, 0.4261, 0.0278], ["O", 0.4333, 0.0875, 0.7104], ["Mg", 0.6885, 0.4435, 0.3655], ["Y", 0.173, 0.309, 0.4735], ["O", 0.2475, 0.9016, 0.9534], ["O", 0.5185, 0.7507, 0.2974], ["Y", 0.8152, 0.714, 0.9259], ["Y", 0.4186, 0.4549, 0.5834], ["O", 0.9741, 0.8202, 0.9895], ["O", 0.6268, 0.8609, 0.4735], ["Y", 0.5671, 0.6889, 0.1194], ["O", 0.5211, 0.2695, 0.2282], ["Y", 0.4276, 0.4383, 0.2587], ["Mg", 0.9982, 0.4579, 0.9827], ["O", 0.2411, 0.5515, 0.31], ["O", 0.5749, 0.0292, 0.1726], ["O", 0.4887, 0.8285, 0.9972], ["O", 0.9682, 0.7451, 0.228], ["O", 0.1379, 0.7185, 0.7275], ["Y", 0.5209, 0.9723, 0.5902], ["O", 0.6494, 0.5227, 0.1983], ["Mg", 0.4214, 0.472, 0.9547], ["Y", 0.2134, 0.97, 0.14], ["O", 0.1723, 0.9842, 0.7033], ["O", 0.3663, 0.6351, 0.8909], ["Y", 0.908, 0.1879, 0.0056], ["O", 0.11, 0.2268, 0.6495], ["O", 0.0775, 0.9632, 0.2795], ["O", 0.5912, 0.3432, 0.6501], ["Y", 0.4028, 0.983, 0.866], ["Y", 0.7684, 0.0102, 0.8069], ["O", 0.8645, 0.4708, 0.3164], ["O", 0.8815, 0.3907, 0.5953], ["Mg", 0.2782, 0.1022, 0.617], ["O", 0.8724, 0.5625, 0.0509], ["Y", 0.483, 0.1822, 0.0602], ["O", 0.3323, 0.3268, 0.3772], ["O", 0.1899, 0.7893, 0.4404], ["O", 0.2164, 0.7678, 0.1464], ["O", 0.9349, 0.1328, 0.8119], ["O", 0.1262, 0.5792, 0.0015], ["Y", 0.9609, 0.737, 0.6472], ["Mg", 0.8812, 0.2615, 0.4804], ["Y", 0.8967, 0.9187, 0.1561], ["Mg", 0.936, 0.3444, 0.2312], ["O", 0.7411, 0.7904, 0.118], ["Mg", 0.6361, 0.9425, 0.0276], ["O", 0.5713, 0.0721, 0.9191], ["Y", 0.4766, 0.2559, 0.7838], ["O", 0.213, 0.4691, 0.6009], ["O", 0.6893, 0.8422, 0.8555], ["O", 0.0753, 0.0769, 0.0271], ["Y", 0.2031, 0.2521, 0.0276], ["Mg", 0.6269, 0.2117, 0.5411], ["O", 0.0247, 0.6256, 0.4912], ["Y", 0.8243, 0.6267, 0.2204], ["O", 0.7398, 0.5727, 0.4912], ["O", 0.9157, 0.8365, 0.4912]]}, "structure_after_r2scan": {"lattice_angstrom": [[11.411, -0.025, 0.088], [-0.025, 11.429, -0.008], [0.088, -0.008, 11.346]], "sites_fractional": [["O", 0.641, 0.5997, 0.9467], ["O", 0.0115, 0.2727, 0.3628], ["O", 0.3161, 0.3932, 0.0853], ["Y", 0.3843, 0.1493, 0.3385], ["O", 0.3442, 0.2692, 0.6159], ["O", 0.8444, 0.6253, 0.7516], ["Y", 0.2063, 0.5654, 0.8174], ["Y", 0.074, 0.9444, 0.8752], ["Y", 0.2761, 0.8151, 0.6248], ["O", 0.3488, 0.9376, 0.2855], ["Mg", 0.0311, 0.7786, 0.3806], ["O", 0.3969, 0.6066, 0.1304], ["O", 0.5541, 0.095, 0.4236], ["Y", 0.5685, 0.675, 0.4783], ["Y", 0.9618, 0.313, 0.7457], ["O", 0.4411, 0.8477, 0.7237], ["Mg", 0.025, 0.0985, 0.3702], ["Y", 0.7948, 0.971, 0.4805], ["O", 0.5458, 0.3461, 0.9599], ["O", 0.3559, 0.4195, 0.7994], ["Mg", 0.3288, 0.751, 0.013], ["Mg", 0.9038, 0.5163, 0.471], ["Mg", 0.0215, 0.0665, 0.6583], ["Y", 0.3262, 0.7281, 0.3054], ["O", 0.3677, 0.6605, 0.5159], ["O", 0.5265, 0.4888, 0.4171], ["Mg", 0.2241, 0.3341, 0.7231], ["O", 0.9302, 0.1041, 0.5215], ["O", 0.5588, 0.5989, 0.6646], ["O", 0.1043, 0.3939, 0.8427], ["Mg", 0.5292, 0.9237, 0.3117], ["O", 0.7906, 0.2768, 0.1413], ["O", 0.3067, 0.1413, 0.1571], ["O", 0.8541, 0.3571, 0.904], ["Y", 0.6861, 0.1626, 0.2639], ["O", 0.8042, 0.0227, 0.0121], ["Mg", 0.1916, 0.5975, 0.4821], ["O", 0.6927, 0.07, 0.6345], ["O", 0.2001, 0.1224, 0.4334], ["Mg", 0.0659, 0.7133, 0.0856], ["O", 0.3465, 0.9655, 0.5237], ["O", 0.832, 0.0355, 0.2983], ["O", 0.0318, 0.3255, 0.0876], ["Y", 0.5369, 0.7138, 0.8215], ["Y", 0.7193, 0.4973, 0.6669], ["Mg", 0.221, 0.9538, 0.4058], ["Mg", 0.2319, 0.5379, 0.1375], ["O", 0.9253, 0.9095, 0.7408], ["O", 0.7254, 0.2787, 0.4164], ["O", 0.3415, 0.1733, 0.9187], ["Y", 0.7112, 0.4264, 0.0262], ["O", 0.4328, 0.0882, 0.7118], ["Mg", 0.6894, 0.4433, 0.364], ["Y", 0.1721, 0.3098, 0.4724], ["O", 0.2474, 0.9008, 0.9535], ["O", 0.5184, 0.7494, 0.2968], ["Y", 0.8159, 0.7144, 0.924], ["Y", 0.4173, 0.453, 0.5786], ["O", 0.9762, 0.8182, 0.988], ["O", 0.6276, 0.862, 0.4712], ["Y", 0.5682, 0.6883, 0.1187], ["O", 0.5216, 0.269, 0.2288], ["Y", 0.4293, 0.4381, 0.2586], ["Mg", 0.9986, 0.4574, 0.9804], ["O", 0.2413, 0.55, 0.3132], ["O", 0.5744, 0.029, 0.1741], ["O", 0.4888, 0.8278, 0.9988], ["O", 0.9672, 0.7453, 0.2264], ["O", 0.1378, 0.7175, 0.7257], ["Y", 0.5222, 0.9739, 0.5904], ["O", 0.6497, 0.5228, 0.1968], ["Mg", 0.4178, 0.4727, 0.9575], ["Y", 0.2142, 0.9665, 0.1428], ["O", 0.1709, 0.9842, 0.7024], ["O", 0.3672, 0.6362, 0.8888], ["Y", 0.9074, 0.1876, 0.0055], ["O", 0.1092, 0.2274, 0.6488], ["O", 0.0793, 0.9583, 0.2853], ["O", 0.59, 0.3438, 0.6495], ["Y", 0.4046, 0.9833, 0.8674], ["Y", 0.7689, 0.0105, 0.8073], ["O", 0.8655, 0.4714, 0.3128], ["O", 0.8802, 0.3906, 0.5924], ["Mg", 0.2777, 0.1032, 0.6183], ["O", 0.8725, 0.5627, 0.0476], ["Y", 0.4834, 0.1832, 0.0603], ["O", 0.3372, 0.3282, 0.3835], ["O", 0.1893, 0.7897, 0.4448], ["O", 0.2168, 0.7655, 0.1491], ["O", 0.937, 0.1323, 0.8135], ["O", 0.1288, 0.5767, 0.0043], ["Y", 0.9622, 0.7385, 0.6448], ["Mg", 0.8811, 0.2616, 0.4776], ["Y", 0.8974, 0.9185, 0.1532], ["Mg", 0.9347, 0.3433, 0.2293], ["O", 0.742, 0.7903, 0.1172], ["Mg", 0.6357, 0.9421, 0.0284], ["O", 0.5716, 0.0715, 0.9203], ["Y", 0.472, 0.2586, 0.7842], ["O", 0.2131, 0.4687, 0.5995], ["O", 0.6898, 0.8424, 0.8551], ["O", 0.0714, 0.0726, 0.0348], ["Y", 0.2037, 0.2483, 0.0355], ["Mg", 0.6279, 0.2125, 0.5418], ["O", 0.023, 0.6268, 0.49], ["Y", 0.8241, 0.6271, 0.2188], ["O", 0.7394, 0.5727, 0.4894], ["O", 0.9146, 0.838, 0.4897]]}, "run_times": ["r²SCAN and HSE06 on the channel's crystal in our DFT code (4 atoms): 11 s on 16 vCPUs (Intel Xeon).", "melt, quench and vibrations of the glass with PET-MAD, 6 runs (108 atoms): 1,832 to 1,926 s each on 4 vCPUs (AMD EPYC).", "r²SCAN relaxation of the glass in our DFT code, 6 runs (108 atoms): 109 to 269 s each on 16 vCPUs (AMD EPYC, Intel Xeon).", "levels of the glass in our DFT code, once with HSE06 and twice with dielectric-dependent PBE0, 6 runs (108 atoms): 342 to 834 s each on 16 vCPUs (AMD EPYC, Intel Xeon).", "melt and quench of the insulator on the channel with PET-MAD, 10 runs (292 atoms): 548 to 1,705 s each on 16 vCPUs (AMD EPYC, Intel Xeon).", "r²SCAN relaxation of the stack in our DFT code, 10 runs (382 atoms): 461 to 1,445 s each on 16 vCPUs (Intel Xeon)."]}